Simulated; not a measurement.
{"formula": "VFeRuGe", "space_group": "F-43m", "property": "orbital make-up of the electronic states", "method": {"name": "r²SCAN, with Löwdin's projections of the states", "program": "our DFT code", "known_error": "In our tests on 61 crystals, our DFT code and VASP agreed within 0.05 eV on a centre and 1 point on a share nine times in ten, but another choice of orbitals often changes a share by 10 to 60% of itself, and typically moves a centre by 0.1 eV, or by 0.3 for an early metal's d and 0.7 for a metal's p."}, "notes": ["Our DFT code projects the states on free atoms' orbitals, made orthogonal by Löwdin's method, and our own script averages over energy, so counts and shares are approximate.", "A shell's centre is the mean energy of the middle 80% of its filled states, over all its element's atoms, and its marks are the means around their 10% and 90% points. Its count includes its share of the bonds, so a formally empty shell has one too.", "Energies are from the Fermi level, and states are counted down to −12 eV, or −17 for V 3d, Ge 4s and Ge 4p. A shell may have gaps between its marks, so its centre is a mean and needn't be a level. Weight in a distant band can pull a mark far out, and the centre too.", "Densities of states are of both spins, and are converged to about 5%, except beside narrow peaks and in dips. Those at the Fermi level are averaged over about 0.1 eV, so beside a steep edge they take in its tail.", "The rest of the states lies in shells that aren't named, such as most elements' outer s, or in no orbital, as between the atoms. Most metals' empty p shells aren't projected on, so their neighbours' counts and shares take in part of that weight.", "The remaining notes are on the crystal's structure and ground state.", "r²SCAN puts the magnetic metals Cr, Fe and Co too low in energy beside many of their compounds, so one that has been made can seem unstable, most of all where that element is among its competing phases.", "r²SCAN can give a metal moments that are too large, or that the real one lacks, and can choose the wrong order."], "caution": "The crystal's structure or ground state is in some doubt; see the notes after the results.", "structure": {"cell": {"a": 5.903}, "sites": [["V", "4a", 0, 0, 0], ["Fe", "4c", 0.25, 0.25, 0.25], ["Ru", "4d", 0.75, 0.75, 0.75], ["Ge", "4b", 0.5, 0.5, 0.5]], "relaxed_in": "r²SCAN", "starting_structure": "a calculated one from the Open Quantum Materials Database"}, "values": {"filled_shells": {"V 3d": {"electrons_per_atom": 3.9, "centre_eV": -2.6, "lower_mark_eV": -5.2, "upper_mark_eV": -0.7}, "Fe 3d": {"electrons_per_atom": 6.9, "centre_eV": -2.39, "lower_mark_eV": -4.5, "upper_mark_eV": -0.6}, "Ru 4d": {"electrons_per_atom": 7.5, "centre_eV": -3.23, "lower_mark_eV": -5.6, "upper_mark_eV": -1.1}, "Ge 4s": {"electrons_per_atom": 1.3, "centre_eV": -10.42, "lower_mark_eV": -11.3, "upper_mark_eV": -6.0}, "Ge 4p": {"electrons_per_atom": 3.1, "centre_eV": -4.77, "lower_mark_eV": -6.7, "upper_mark_eV": -1.7}}, "states_at_the_fermi_level_per_eV_per_atom": 0.37, "mean_states_per_eV_per_atom_in_ranges_from_the_fermi_level": {"−1.5 to 0 eV": 0.73, "−0.3 to 0 eV": 0.52, "0 to 0.3 eV": 0.41, "0 to 1.5 eV": 1.13}, "shares_at_the_fermi_level_percent": {"V 3d": 35, "Fe 3d": 30, "Ru 4d": 22, "Ge 4p": 8, "the rest": 4}, "states_at_the_fermi_level_per_eV_per_atom_of_its_element": {"V 3d": 0.52, "Fe 3d": 0.45, "Ru 4d": 0.33, "Ge 4s": 0.007, "Ge 4p": 0.11}}, "ground_state": {"method": "r²SCAN", "program": "our DFT code", "energy_above_hull_meV_per_atom": 70, "magnetic_order": "antiferromagnetic"}, "notes_on_the_results": {"notes": ["Within 1.5 eV of the Fermi level the density of states, per eV and atom and averaged over about 0.1 eV, is highest (2.09) at +1.35 eV. Within 1.5 eV of the Fermi level it is lowest (0.32) at +0.10 eV.", "The remaining notes are on the crystal's structure and ground state.", "In its magnetic order, a distortion strains the crystal by up to 3.0%, which is averaged out in the structure that is given."]}, "run_times": {"this_property": ["Our DFT code, r²SCAN single point with density of states (8 atoms, 486 k-points, 2,816-point k-mesh for the density of states, spin-polarised): 67 s on 16 vCPUs (AMD EPYC)."]}}